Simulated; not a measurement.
{"series": "On amorphous Al₂O₃ with 7.2 F per nm², M(CH₃)₃ hands one CH₃ to one Al atom, and leaves with one of the surface's halogen atoms", "what_changes": "the central atom M", "about": "These values are gathered from the members' own records, and the series may have further members that aren't given here. A pair of members is compared in the methods that have both. The methods disagree on it if two put it in opposite orders, each by more than any stated margin, and it's otherwise too close to tell if one is within that margin. Signs are counted likewise. A percentage is null where the mean size is within the margin. Agreement between methods doesn't show that they're right.", "quantities": [{"quantity": "the largest rise on the whole way from the reactants to the products, any desorption included, in eV", "methods_and_checks": ["A model of a step in thermal atomic layer etching. Materials and reagents are varied systematically, so this pair needn't be a known or workable etch. A star marks what is bound to the surface. Each gas is the one written molecule, though some would condense or form dimers, as those of Al and Ga do strongly. Plane-wave PAW DFT on slabs in the DFT code, with no zero-point terms. A learned potential proposed the structures, r²SCAN+rVV10 converged them, and any other method is a single point on those. This sort missed our check against the temperatures at which chlorosilanes begin to exchange Cl for F on fluoride powders, which tests only an order. Over 14 cases, the path's highest point over the free reagent in r²SCAN+rVV10 put 16 of 22 like pairs (73%) in the measured order, where the mark was 75% and chance gives 50%. No other reagent or sort of surface was tested. Si(CH₃)₄, which doesn't react, lay above SiCl₄ on 5 of the 5 fluorides that have both values, where the mark was 5 of 6. No single step's measured barrier was found. RPBE has no dispersion term, so can put a state that dispersion binds, as it does a large adsorbed molecule, far too high. The methods' agreement is therefore also counted without it. A search with twice the effort and another seed led DFT to a highest saddle or a product over 0.1 eV lower in 8 of 28 repeated cases (by up to 1.19 eV), and to another sort of outcome in 3. On bare oxides alone, it found a lower one in 4 of 7. "], "members": [{"member": "Al", "note": "F* + Al(CH₃)₃ → CH₃* + AlF(CH₃)₂. Al goes to a terminal F of the same Al atom. Another pose relaxed to a reacted state, so there may be an easier way. The Al–F bond is already made at the path's start, and its forming may have a barrier. In r²SCAN+rVV10 this path's own products lie 0.7 eV above the saddle. It's on the prepared surface, which can rebuild to a lower form. In r²SCAN+rVV10 it is the leaving molecule's desorption (with any later settling of the surface), after the exchange, from the most strongly bound state that a separate search found, into which no path was calculated. Along the path alone it's 1.12 eV. Its own record lists a doubt.", "r²SCAN+rVV10": 2.05, "HSE06-D3(BJ)": 1.95, "rev-vdW-DF2": 1.64, "RPBE": 0.32, "ωB97M-V": 2.04}, {"member": "B", "note": "F* + B(CH₃)₃ → CH₃* + BF(CH₃)₂. B goes to a terminal F of the same Al atom. In r²SCAN+rVV10 this path's own products lie 0.1 eV above the saddle. It's on the prepared surface, which can rebuild to a lower form. In r²SCAN+rVV10 it is the leaving molecule's desorption (with any later settling of the surface), after the exchange, from the most strongly bound state that a separate search found, into which no path was calculated. Along the path alone it's 0.75 eV. Its own record lists a doubt.", "r²SCAN+rVV10": 0.9, "HSE06-D3(BJ)": 0.83, "rev-vdW-DF2": 0.73, "RPBE": 0.92, "ωB97M-V": 0.9}, {"member": "Ga", "note": "No reliable value was found."}, {"member": "In", "note": "F* + In(CH₃)₃ → CH₃* + InF(CH₃)₂. In goes to a terminal F that isn't bonded to that Al atom. The In–F bond is already made at the path's start, and its forming may have a barrier. The barrier counts from a state in which one of the gas's ligands is also bonded to another metal atom than the reacting one, and so includes its release from there. In r²SCAN+rVV10 this path's own products lie 0.9 eV above the saddle. In r²SCAN+rVV10 another proposed path, which wasn't followed, has a saddle 0.3 eV lower. It's on the prepared surface, which can rebuild to a lower form. In r²SCAN+rVV10 it is the leaving molecule's desorption (with any later settling of the surface), after the exchange, from the most strongly bound state that a separate search found, into which no path was calculated. Along the path alone it's 1.56 eV. Its own record lists a doubt.", "r²SCAN+rVV10": 2.3, "HSE06-D3(BJ)": 2.27, "rev-vdW-DF2": 2.07, "RPBE": 1.37, "ωB97M-V": 2.23}], "agreement": {"margin": 0.03, "all methods but RPBE": {"on_each_member's_sign": {"agree": 3, "disagree": 0}, "on_each_pair's_order": {"agree": 3, "disagree": 0}}, "all methods": {"on_each_member's_sign": {"agree": 3, "disagree": 0}, "on_each_pair's_order": {"agree": 2, "disagree": 1}}, "HSE06-D3(BJ) against r²SCAN+rVV10": {"on_each_member's_sign": {"agree": 3, "disagree": 0}, "on_each_pair's_order": {"agree": 3, "disagree": 0}, "mean_difference": -0.0667, "mean_absolute_difference_as_percent_of_the_mean_size": 3.8, "mean_absolute_difference_in_changes_between_members_as_percent_of_their_mean_size": 5.0}, "rev-vdW-DF2 against r²SCAN+rVV10": {"on_each_member's_sign": {"agree": 3, "disagree": 0}, "on_each_pair's_order": {"agree": 3, "disagree": 0}, "mean_difference": -0.27, "mean_absolute_difference_as_percent_of_the_mean_size": 15.4, "mean_absolute_difference_in_changes_between_members_as_percent_of_their_mean_size": 17.1}, "ωB97M-V against r²SCAN+rVV10": {"on_each_member's_sign": {"agree": 3, "disagree": 0}, "on_each_pair's_order": {"agree": 3, "disagree": 0}, "mean_difference": -0.0267, "mean_absolute_difference_as_percent_of_the_mean_size": 1.5, "mean_absolute_difference_in_changes_between_members_as_percent_of_their_mean_size": 5.0}, "RPBE against r²SCAN+rVV10": {"on_each_member's_sign": {"agree": 3, "disagree": 0}, "on_each_pair's_order": {"agree": 2, "disagree": 1}, "mean_difference": -0.88, "mean_absolute_difference_as_percent_of_the_mean_size": 51.0, "mean_absolute_difference_in_changes_between_members_as_percent_of_their_mean_size": 125.0}}}, {"quantity": "the saddle's energy from the gas, in eV", "methods_and_checks": ["A model of a step in thermal atomic layer etching. Materials and reagents are varied systematically, so this pair needn't be a known or workable etch. A star marks what is bound to the surface. Each gas is the one written molecule, though some would condense or form dimers, as those of Al and Ga do strongly. Plane-wave PAW DFT on slabs in the DFT code, with no zero-point terms. A learned potential proposed the structures, r²SCAN+rVV10 converged them, and any other method is a single point on those. This sort missed our check against the temperatures at which chlorosilanes begin to exchange Cl for F on fluoride powders, which tests only an order. Over 14 cases, the path's highest point over the free reagent in r²SCAN+rVV10 put 16 of 22 like pairs (73%) in the measured order, where the mark was 75% and chance gives 50%. No other reagent or sort of surface was tested. Si(CH₃)₄, which doesn't react, lay above SiCl₄ on 5 of the 5 fluorides that have both values, where the mark was 5 of 6. No single step's measured barrier was found. RPBE has no dispersion term, so can put a state that dispersion binds, as it does a large adsorbed molecule, far too high. The methods' agreement is therefore also counted without it. A search with twice the effort and another seed led DFT to a highest saddle or a product over 0.1 eV lower in 8 of 28 repeated cases (by up to 1.19 eV), and to another sort of outcome in 3. On bare oxides alone, it found a lower one in 4 of 7. "], "members": [{"member": "Al", "note": "No reliable value was found."}, {"member": "B", "note": "F* + B(CH₃)₃ → CH₃* + BF(CH₃)₂. B goes to a terminal F of the same Al atom. In r²SCAN+rVV10 this path's own products lie 0.1 eV above the saddle. It's on the prepared surface, which can rebuild to a lower form. Its own record lists a doubt.", "r²SCAN+rVV10": 0.15, "HSE06-D3(BJ)": 0.17, "rev-vdW-DF2": 0.26, "RPBE": 0.92, "ωB97M-V": 0.18}, {"member": "Ga", "note": "F* + Ga(CH₃)₃ → CH₃* + GaF(CH₃)₂. Ga goes to a terminal F of the same Al atom. The Ga–F bond is already made at the path's start, and its forming may have a barrier. In r²SCAN+rVV10 this path's own products lie 1.1 eV above the saddle. It's on the prepared surface, which can rebuild to a lower form. Its own record lists a doubt. Its saddle is very loose, or another motion's.", "r²SCAN+rVV10": -0.56, "HSE06-D3(BJ)": -0.54, "rev-vdW-DF2": -0.36, "RPBE": 0.46, "ωB97M-V": -0.53}, {"member": "In", "note": "No reliable value was found."}], "agreement": {"margin": 0.03, "all methods but RPBE": {"on_each_member's_sign": {"agree": 2, "disagree": 0}, "on_each_pair's_order": {"agree": 1, "disagree": 0}}, "all methods": {"on_each_member's_sign": {"agree": 1, "disagree": 1}, "on_each_pair's_order": {"agree": 1, "disagree": 0}}, "HSE06-D3(BJ) against r²SCAN+rVV10": {"on_each_member's_sign": {"agree": 2, "disagree": 0}, "on_each_pair's_order": {"agree": 1, "disagree": 0}, "mean_difference": 0.02, "mean_absolute_difference_as_percent_of_the_mean_size": 5.6, "mean_absolute_difference_in_changes_between_members_as_percent_of_their_mean_size": 0.0}, "rev-vdW-DF2 against r²SCAN+rVV10": {"on_each_member's_sign": {"agree": 2, "disagree": 0}, "on_each_pair's_order": {"agree": 1, "disagree": 0}, "mean_difference": 0.155, "mean_absolute_difference_as_percent_of_the_mean_size": 43.7, "mean_absolute_difference_in_changes_between_members_as_percent_of_their_mean_size": 12.7}, "ωB97M-V against r²SCAN+rVV10": {"on_each_member's_sign": {"agree": 2, "disagree": 0}, "on_each_pair's_order": {"agree": 1, "disagree": 0}, "mean_difference": 0.03, "mean_absolute_difference_as_percent_of_the_mean_size": 8.5, "mean_absolute_difference_in_changes_between_members_as_percent_of_their_mean_size": 0.0}, "RPBE against r²SCAN+rVV10": {"on_each_member's_sign": {"agree": 1, "disagree": 1}, "on_each_pair's_order": {"agree": 1, "disagree": 0}, "mean_difference": 0.895, "mean_absolute_difference_as_percent_of_the_mean_size": 252.1, "mean_absolute_difference_in_changes_between_members_as_percent_of_their_mean_size": 35.2}}}, {"quantity": "the adsorption energy, in eV", "methods_and_checks": ["A model of a step in thermal atomic layer etching. Materials and reagents are varied systematically, so this pair needn't be a known or workable etch. A star marks what is bound to the surface. Each gas is the one written molecule, though some would condense or form dimers, as those of Al and Ga do strongly. Plane-wave PAW DFT on slabs in the DFT code, with no zero-point terms. A learned potential proposed the structures, r²SCAN+rVV10 converged them, and any other method is a single point on those. This sort missed our check against the temperatures at which chlorosilanes begin to exchange Cl for F on fluoride powders, which tests only an order. Over 14 cases, the path's highest point over the free reagent in r²SCAN+rVV10 put 16 of 22 like pairs (73%) in the measured order, where the mark was 75% and chance gives 50%. No other reagent or sort of surface was tested. Si(CH₃)₄, which doesn't react, lay above SiCl₄ on 5 of the 5 fluorides that have both values, where the mark was 5 of 6. No single step's measured barrier was found. RPBE has no dispersion term, so can put a state that dispersion binds, as it does a large adsorbed molecule, far too high. The methods' agreement is therefore also counted without it. A search with twice the effort and another seed led DFT to a highest saddle or a product over 0.1 eV lower in 8 of 28 repeated cases (by up to 1.19 eV), and to another sort of outcome in 3. On bare oxides alone, it found a lower one in 4 of 7. "], "members": [{"member": "Al", "note": "F* + Al(CH₃)₃ → CH₃* + AlF(CH₃)₂. The gas is bound as an adduct, by its Al to the surface's F. A ligand has all but passed to the surface. It's on the prepared surface, which can rebuild to a lower form. Its own record lists a doubt.", "r²SCAN+rVV10": -1.59, "HSE06-D3(BJ)": -1.65, "rev-vdW-DF2": -1.46, "RPBE": -0.84, "ωB97M-V": -1.54}, {"member": "B", "note": "F* + B(CH₃)₃ → CH₃* + BF(CH₃)₂. It's on the prepared surface, which can rebuild to a lower form. Its own record lists a doubt.", "r²SCAN+rVV10": -0.48, "HSE06-D3(BJ)": -0.49, "rev-vdW-DF2": -0.37, "RPBE": 0.29, "ωB97M-V": -0.5}, {"member": "Ga", "note": "No reliable value was found."}, {"member": "In", "note": "No reliable value was found."}], "agreement": {"margin": 0.03, "all methods but RPBE": {"on_each_member's_sign": {"agree": 2, "disagree": 0}, "on_each_pair's_order": {"agree": 1, "disagree": 0}}, "all methods": {"on_each_member's_sign": {"agree": 1, "disagree": 1}, "on_each_pair's_order": {"agree": 1, "disagree": 0}}, "HSE06-D3(BJ) against r²SCAN+rVV10": {"on_each_member's_sign": {"agree": 2, "disagree": 0}, "on_each_pair's_order": {"agree": 1, "disagree": 0}, "mean_difference": -0.035, "mean_absolute_difference_as_percent_of_the_mean_size": 3.4, "mean_absolute_difference_in_changes_between_members_as_percent_of_their_mean_size": 4.5}, "rev-vdW-DF2 against r²SCAN+rVV10": {"on_each_member's_sign": {"agree": 2, "disagree": 0}, "on_each_pair's_order": {"agree": 1, "disagree": 0}, "mean_difference": 0.12, "mean_absolute_difference_as_percent_of_the_mean_size": 11.6, "mean_absolute_difference_in_changes_between_members_as_percent_of_their_mean_size": 1.8}, "ωB97M-V against r²SCAN+rVV10": {"on_each_member's_sign": {"agree": 2, "disagree": 0}, "on_each_pair's_order": {"agree": 1, "disagree": 0}, "mean_difference": 0.015, "mean_absolute_difference_as_percent_of_the_mean_size": 3.4, "mean_absolute_difference_in_changes_between_members_as_percent_of_their_mean_size": 6.3}, "RPBE against r²SCAN+rVV10": {"on_each_member's_sign": {"agree": 1, "disagree": 1}, "on_each_pair's_order": {"agree": 1, "disagree": 0}, "mean_difference": 0.76, "mean_absolute_difference_as_percent_of_the_mean_size": 73.4, "mean_absolute_difference_in_changes_between_members_as_percent_of_their_mean_size": 1.8}}}, {"quantity": "the reaction energy, in eV", "methods_and_checks": ["A model of a step in thermal atomic layer etching. Materials and reagents are varied systematically, so this pair needn't be a known or workable etch. A star marks what is bound to the surface. Each gas is the one written molecule, though some would condense or form dimers, as those of Al and Ga do strongly. Plane-wave PAW DFT on slabs in the DFT code, with no zero-point terms. A learned potential proposed the structures, r²SCAN+rVV10 converged them, and any other method is a single point on those. This sort missed our check against the temperatures at which chlorosilanes begin to exchange Cl for F on fluoride powders, which tests only an order. Over 14 cases, the path's highest point over the free reagent in r²SCAN+rVV10 put 16 of 22 like pairs (73%) in the measured order, where the mark was 75% and chance gives 50%. No other reagent or sort of surface was tested. Si(CH₃)₄, which doesn't react, lay above SiCl₄ on 5 of the 5 fluorides that have both values, where the mark was 5 of 6. No single step's measured barrier was found. RPBE has no dispersion term, so can put a state that dispersion binds, as it does a large adsorbed molecule, far too high. The methods' agreement is therefore also counted without it. A search with twice the effort and another seed led DFT to a highest saddle or a product over 0.1 eV lower in 8 of 28 repeated cases (by up to 1.19 eV), and to another sort of outcome in 3. On bare oxides alone, it found a lower one in 4 of 7. "], "members": [{"member": "Al", "note": "F* + Al(CH₃)₃ → CH₃* + AlF(CH₃)₂. It's on the prepared surface, which can rebuild to a lower form. The surface after is in the lowest form that was found with the ligand on that atom, and not the path's own. In that form the metal atom has moved by 2.9 Å, and the value includes that. Its own record lists a doubt.", "r²SCAN+rVV10": -0.35, "rev-vdW-DF2": -0.55, "RPBE": -0.69, "HSE06-D3(BJ)": -0.33, "ωB97M-V": -0.49}, {"member": "B", "note": "F* + B(CH₃)₃ → CH₃* + BF(CH₃)₂. It's on the prepared surface, which can rebuild to a lower form. The surface after is in the lowest form that was found with the ligand on that atom, and not the path's own. In that form the metal atom has moved by 2.9 Å, and the value includes that. Its own record lists a doubt.", "r²SCAN+rVV10": 0.18, "rev-vdW-DF2": -0.02, "RPBE": -0.2, "HSE06-D3(BJ)": 0.16, "ωB97M-V": 0.02}, {"member": "Ga", "note": "F* + Ga(CH₃)₃ → CH₃* + GaF(CH₃)₂. It's on the prepared surface, which can rebuild to a lower form. The surface after is in the lowest form that was found with the ligand on that atom, and not the path's own. In that form the metal atom has moved by 2.9 Å, and the value includes that. Its own record lists a doubt.", "r²SCAN+rVV10": 0.41, "rev-vdW-DF2": 0.19, "RPBE": 0.02, "HSE06-D3(BJ)": 0.43, "ωB97M-V": 0.3}, {"member": "In", "note": "F* + In(CH₃)₃ → CH₃* + InF(CH₃)₂. It's on the prepared surface, which can rebuild to a lower form. The surface after is in the lowest form that was found with the ligand on that atom, and not the path's own. In that form the metal atom has moved by 2.9 Å, and the value includes that. Its own record lists a doubt.", "r²SCAN+rVV10": 0.45, "rev-vdW-DF2": 0.22, "RPBE": 0.04, "HSE06-D3(BJ)": 0.5, "ωB97M-V": 0.38}], "agreement": {"margin": 0.03, "all methods but RPBE": {"on_each_member's_sign": {"agree": 3, "disagree": 0, "too_close_to_tell": 1}, "on_each_pair's_order": {"agree": 5, "disagree": 0, "too_close_to_tell": 1}}, "all methods": {"on_each_member's_sign": {"agree": 2, "disagree": 1, "too_close_to_tell": 1}, "on_each_pair's_order": {"agree": 5, "disagree": 0, "too_close_to_tell": 1}}, "rev-vdW-DF2 against r²SCAN+rVV10": {"on_each_member's_sign": {"agree": 3, "disagree": 0, "too_close_to_tell": 1}, "on_each_pair's_order": {"agree": 5, "disagree": 0, "too_close_to_tell": 1}, "mean_difference": -0.213, "mean_absolute_difference_as_percent_of_the_mean_size": 61.2, "mean_absolute_difference_in_changes_between_members_as_percent_of_their_mean_size": 4.2}, "HSE06-D3(BJ) against r²SCAN+rVV10": {"on_each_member's_sign": {"agree": 4, "disagree": 0}, "on_each_pair's_order": {"agree": 6, "disagree": 0}, "mean_difference": 0.0175, "mean_absolute_difference_as_percent_of_the_mean_size": 7.9, "mean_absolute_difference_in_changes_between_members_as_percent_of_their_mean_size": 8.0}, "ωB97M-V against r²SCAN+rVV10": {"on_each_member's_sign": {"agree": 3, "disagree": 0, "too_close_to_tell": 1}, "on_each_pair's_order": {"agree": 6, "disagree": 0}, "mean_difference": -0.12, "mean_absolute_difference_as_percent_of_the_mean_size": 34.5, "mean_absolute_difference_in_changes_between_members_as_percent_of_their_mean_size": 11.4}, "RPBE against r²SCAN+rVV10": {"on_each_member's_sign": {"agree": 2, "disagree": 1, "too_close_to_tell": 1}, "on_each_pair's_order": {"agree": 5, "disagree": 0, "too_close_to_tell": 1}, "mean_difference": -0.38, "mean_absolute_difference_as_percent_of_the_mean_size": 109.4, "mean_absolute_difference_in_changes_between_members_as_percent_of_their_mean_size": 8.4}}}]}